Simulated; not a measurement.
{"formula": "TaNbV2O6", "space_group": "R3", "property": "band gap and magnetic moments under pressure", "method": {"name": "r²SCAN+U (U = 1 eV on V), from cells of slightly less and more volume with the shape and atoms relaxed, at 0 K", "program": "dft", "known_error": "In our tests of r²SCAN on nine mostly stiff crystals without moments, the gap's dE/d ln V was on average 1.0 eV from the measured one and its dE/dP 7 meV per GPa, though a soft crystal's error per GPa can be many times that, and those tests say nothing of a magnet's slopes."}, "notes": ["The slopes leave out spin–orbit coupling, which can change them.", "The remaining notes are on the crystal's structure and ground state.", "r²SCAN+U can choose the wrong magnetic order, or give one to a crystal that really has none."], "caution": "Some of these results are doubtful; see the notes after them.", "values": {"gap_slope_with_pressure_meV_per_GPa": -4.9, "gap_slope_with_log_volume_eV": 0.88, "least_direct_gap_slope_with_log_volume_eV": 0.55, "log_moment_slope_with_log_volume": 0.89, "hydrostatic_bulk_modulus_GPa": 178}, "structure": {"cell": {"a": 5.176, "c": 14.615}, "sites": [["Ta", "3a", 0, 0, 0], ["Nb", "3a", 0, 0, 0.4988], ["V", "3a", 0, 0, 0.3107], ["V", "3a", 0, 0, 0.8094], ["O", "9b", 0.0199, 0.3349, 0.069], ["O", "9b", 0.0344, 0.6759, 0.5749]], "relaxed_in": "r²SCAN+U (U = 1 eV on V)", "starting_structure": "a calculated one from the Alexandria database"}, "ground_state": {"method": "r²SCAN+U", "program": "dft", "energy_above_hull_meV_per_atom": 92, "band_gap_eV": 0.36, "band_gap_with_spin_orbit_eV": 0.34, "magnetic_order": "antiferromagnetic"}, "notes_on_the_results": {"notes": ["With 1% less and more volume (steps of 0.01 in ln V), and the shape and atoms relaxed, in the same magnetic order, the pressure changes by +1.82 and −1.75 GPa, which is a bulk modulus of 178 GPa. Each 1% of volume changes a by 0.40% and c by 0.21%.", "The r²SCAN+U gap changes by −9 meV when squeezed and by +9 meV when stretched, so dE/d ln V is 0.88 eV and dE/dP is −4.9 meV per GPa.", "The least direct gap changes by −5 meV when squeezed and by +6 meV when stretched, so its dE/d ln V is 0.55 eV and its dE/dP is −3.1 meV per GPa.", "The integral of the spin density's size, which is 0.67 μB per atom, changes by −0.90% when squeezed and by +0.88% when stretched, so d ln m/d ln V is 0.89.", "A slope of under 1 eV in the volume is within the method's error, so even its sign is unsure.", "The remaining notes are on the crystal's structure and ground state.", "In its magnetic order, a distortion strains the crystal by up to 1.5% and shifts atoms by up to 0.05 Å, which is averaged out in the structure that is given.", "The crystal has moments on Nb, which has no U, and in our tests on such compounds the gap in r²SCAN+U was typically a third of HSE06's."]}, "run_times": {"this_property": ["r²SCAN+U relaxation in a fixed cell, 9 runs (20 atoms, 168 k-points, spin-polarised): from 38 s (3 steps) to 1.9 min (6 steps) on 16 vCPUs, summing to 13 min.", "r²SCAN+U single point with band energies, 3 runs (20 atoms, 168 k-points, bands at 95 k-points, spin-polarised): 42 to 45 s each on 16 vCPUs (AMD EPYC), summing to 2.2 min.", "Together these used 3.9 vCPU-hours."]}}